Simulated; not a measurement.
{"pair": "C–Ta", "atomic_numbers": [6, 73], "series": ["Short-range repulsion between C and another atom", "Short-range repulsion between Ta and another atom"], "about": "The energy of two neutral atoms as they're pushed together, over that of the separate atoms in the same method. It sets how an ion scatters and slows in plasma etching, sputtering and implantation. Each value is that of the lowest electronic state found with the nuclei at rest. A real collision can be too fast to stay in that state, and can eject electrons, and in a solid the neighbours change the last few eV.", "method": "All-electron calculations in PySCF, spin-unrestricted, with scalar relativity (spin-free X2C), Gaussian nuclei, density fitting and no spin–orbit coupling. The basis is Dyall's uncontracted all-electron triple-zeta one, to which we added even-tempered diffuse functions, and d and f functions in its gaps. It has no counterpoise correction. Of the functionals, r²SCAN is the main one, and only ωB97M-V has a term for dispersion.", "search": "At each distance r²SCAN searched the spins and the numbers of filled σ, π, δ and φ orbitals, in the like double-zeta basis, with real orbitals and the symmetry C2v. It moved one electron at a time, tried the neighbouring distances' configurations and orbitals, and tried opposite spins on the two atoms. The other methods ranked up to twelve of its configurations within 2 eV of its lowest, in that basis. Its own lowest few and each of theirs were then run in the triple-zeta basis, where each method gives its lowest. They all start from r²SCAN's orbitals, so they can miss a state that it puts higher or lacks, as where Hartree–Fock would part the two spins further, or slide into another of the same symmetry. No solution's stability was tested, so one may be a saddle point, and too high. For each free atom, up to eight within 2 eV were run in every method. A d-block atom was also run from every high-spin filling of its s and d orbitals, and of their hybrids. Under about 100 eV, Hartree–Fock then made a like search of its own for the pair, and gives the lower of its two results. MP2 and CCSD(T) weren't run on that search's states.", "correlated_methods": "CCSD(T) is unrestricted MP2 in the triple-zeta basis, plus the difference between CCSD(T) and MP2 in the double-zeta one, without its highest empty orbitals. For the pair it's the lowest over the configurations that are lowest in r²SCAN, ωB97M-V or MP2. A run with an amplitude over 0.6 has broken down, and isn't counted, for the pair or for an atom. CCSD(T) also needs the same Hartree–Fock determinant in both bases. So under 100 eV it isn't given where a jump in the difference between their MP2 correlation energies suggests otherwise, as at about 0.2% of points. MP2 and CCSD(T) correlate the outer 31 of the 79 electrons, and are given only at distances where a gap still lies between those and the rest. In MP2 tests of four heavy pairs that freeze shallow shells, that raised the repulsion by up to 4% at 20 to 110 eV, and by up to 16% at a few eV.", "formulas": "ZBL, Kr–C and Molière aren't calculations of this pair. They're the general screened Coulomb formulas that simulators of sputtering and implantation use, with the last two on Firsov's screening length, as in SDTrimSP's manual (Mutzke et al., report IPP 2019-02).", "numerical_checks": "A sample of 89 pairs was searched again, about twice as widely. Atoms with open d shells are the hardest to search, and there is one such atom in 39 of those pairs, and two in 14. Of the sample's 1845 distances, the second search was over 0.05 eV lower at 5 (at worst by 0.08 eV, for Mg–La at 2.2 Å, or 4% of its energy of 2.11 eV), and the first at 4 (at worst by 0.12 eV, for Br–Zr at 2 Å, or 7.1% of its energy of -1.67 eV). At 24 test geometries of 12 pairs, a much finer grid, exact integrals on the same density, and dropping fewer nearly dependent functions each moved r²SCAN's repulsion by at most 0.004 eV, and at most 0.7%.", "lab_check": "This sort of pair hasn't been checked against measurements, which we have only for pairs of noble gases. Pairs of noble gases missed our check against 26 curves of 14 pairs, which were fitted to the scattering of fast beams between 1954 and 1974, and mostly come from one review (Leonas, Sov. Phys. Usp. 15, 266 (1973)). At the middles of those curves, from 0.4 to 78 eV, r²SCAN's closest approach is off by a mean 5.4% (the mark was 5%, the signed mean is +3.7% and the worst 13%), CCSD(T)'s by 5.4% and the ZBL formula's by 9.7%. In its changes between pairs, of a mean 0.61 Å, r²SCAN is off by 21% (the mark was a third), with the right sign in 219 of the 222 over 0.1 Å.", "doubts": ["All the methods lack spin–orbit coupling, which is strong in Ta. In rough tests of six pairs with W, Pt, Pb or Bi (smeared r²SCAN without spin, in the double-zeta basis), it raised the repulsion by 8 to 48% at 2 to 5 eV, and moved it by up to 5% near 35 eV, and by at most 0.6% over 200 eV. So the last few eV are probably too low, and the free atom's spin needn't be the real one's."], "free_atoms_in_r²SCAN": {"C": {"spin": 2, "highest_filled_level_eV": -6.57}, "Ta": {"spin": 3, "highest_filled_level_eV": -4.72}}, "energies_eV": [{"distance_Å": 0.2, "r²SCAN": 6994.0, "LDA": 6988.9, "PBE0": 6992.7, "ωB97M-V": 6994.0, "Hartree–Fock": 6990.5, "MP2": 6990.7, "CCSD(T)": 6991.2, "ZBL": 7911.6, "Kr–C": 7430.3, "Molière": 7237.6}, {"distance_Å": 0.25, "r²SCAN": 4251.1, "LDA": 4246.3, "PBE0": 4250.5, "ωB97M-V": 4252.1, "Hartree–Fock": 4249.6, "MP2": 4249.2, "CCSD(T)": 4249.7, "ZBL": 4888.8, "Kr–C": 4595.0, "Molière": 4586.7}, {"distance_Å": 0.3, "r²SCAN": 2767.6, "LDA": 2762.6, "PBE0": 2767.6, "ωB97M-V": 2769.4, "Hartree–Fock": 2769.1, "MP2": 2767.4, "CCSD(T)": 2768.3, "ZBL": 3196.7, "Kr–C": 3007.8, "Molière": 3105.3}, {"distance_Å": 0.35, "r²SCAN": 1868.1, "LDA": 1863.2, "PBE0": 1868.4, "ωB97M-V": 1870.0, "Hartree–Fock": 1871.6, "MP2": 1867.5, "CCSD(T)": 1869.1, "ZBL": 2179.9, "Kr–C": 2050.0, "Molière": 2200.4}, {"distance_Å": 0.4, "r²SCAN": 1291.6, "LDA": 1287.2, "PBE0": 1292.1, "ωB97M-V": 1293.3, "Hartree–Fock": 1295.7, "MP2": 1290.2, "CCSD(T)": 1292.1, "ZBL": 1536.0, "Kr–C": 1440.9, "Molière": 1610.2}, {"distance_Å": 0.45, "r²SCAN": 915.6, "LDA": 911.5, "PBE0": 916.1, "ωB97M-V": 917.1, "Hartree–Fock": 919.8, "MP2": 913.7, "CCSD(T)": 915.9, "ZBL": 1111.3, "Kr–C": 1038.1, "Molière": 1206.0}, {"distance_Å": 0.5, "r²SCAN": 665.0, "LDA": 661.1, "PBE0": 665.5, "ωB97M-V": 666.4, "Hartree–Fock": 668.7, "MP2": 663.2, "CCSD(T)": 665.4, "ZBL": 821.7, "Kr–C": 763.3, "Molière": 919.0}, {"distance_Å": 0.6, "r²SCAN": 369.1, "LDA": 365.8, "PBE0": 369.5, "ωB97M-V": 370.5, "Hartree–Fock": 372.8, "MP2": 368.1, "CCSD(T)": 369.8, "ZBL": 472.9, "Kr–C": 433.6, "Molière": 553.4}, {"distance_Å": 0.7, "r²SCAN": 210.2, "LDA": 207.2, "PBE0": 210.5, "ωB97M-V": 211.4, "Hartree–Fock": 213.9, "MP2": 209.5, "CCSD(T)": 211.1, "ZBL": 286.7, "Kr–C": 259.4, "Molière": 344.5}, {"distance_Å": 0.8, "r²SCAN": 120.3, "LDA": 117.7, "PBE0": 120.4, "ωB97M-V": 121.2, "Hartree–Fock": 123.7, "MP2": 119.7, "CCSD(T)": 121.1, "ZBL": 180.6, "Kr–C": 161.3, "Molière": 219.4}, {"distance_Å": 0.9, "r²SCAN": 69.02, "LDA": 66.86, "PBE0": 69.18, "ωB97M-V": 69.88, "Hartree–Fock": 72.34, "MP2": 68.58, "CCSD(T)": 69.96, "ZBL": 117.2, "Kr–C": 103.3, "Molière": 142.0}, {"distance_Å": 1.0, "r²SCAN": 38.88, "LDA": 36.93, "PBE0": 39.06, "ωB97M-V": 39.45, "Hartree–Fock": 41.8, "MP2": 38.4, "CCSD(T)": 39.66, "ZBL": 77.97, "Kr–C": 67.68, "Molière": 93.11}, {"distance_Å": 1.1, "r²SCAN": 20.74, "LDA": 18.67, "PBE0": 20.68, "ωB97M-V": 20.87, "Hartree–Fock": 23.96, "MP2": 20.13, "CCSD(T)": 21.1, "ZBL": 52.91, "Kr–C": 45.12, "Molière": 61.67}, {"distance_Å": 1.2, "r²SCAN": 9.599, "LDA": 7.547, "PBE0": 9.428, "ωB97M-V": 9.608, "Hartree–Fock": 12.78, "MP2": 8.807, "CCSD(T)": 9.819, "ZBL": 36.55, "Kr–C": 30.48, "Molière": 41.19}, {"distance_Å": 1.3, "r²SCAN": 2.761, "LDA": 0.74, "PBE0": 2.572, "ωB97M-V": 2.791, "Hartree–Fock": 6.069, "MP2": 1.944, "CCSD(T)": 2.956, "ZBL": 25.66, "Kr–C": 20.81, "Molière": 27.7}, {"distance_Å": 1.4, "r²SCAN": -1.352, "LDA": -3.335, "PBE0": -1.51, "ωB97M-V": -1.246, "Hartree–Fock": 2.161, "MP2": -2.216, "CCSD(T)": -1.184, "ZBL": 18.28, "Kr–C": 14.33, "Molière": 18.74}, {"distance_Å": 1.5, "r²SCAN": -3.7, "LDA": -5.623, "PBE0": -3.785, "ωB97M-V": -3.475, "Hartree–Fock": 0.045, "MP2": -4.519, "CCSD(T)": -3.511, "ZBL": 13.19, "Kr–C": 9.937, "Molière": 12.75}], "closest_approach": {"about": "The turning point of a head-on collision with that energy in the centre-of-mass frame, by interpolating each method's energies.", "values": [{"energy_eV": 1, "distance_Å": {"r²SCAN": 1.337, "LDA": 1.295, "PBE0": 1.332, "ωB97M-V": 1.338, "Hartree–Fock": 1.433, "MP2": 1.319, "CCSD(T)": 1.341, "ZBL": 2.44, "Kr–C": 2.156, "Molière": 2.185}, "formulas'_errors_in_%_of_r²SCAN's_distance": {"ZBL": 82.6, "Kr–C": 61.3, "Molière": 63.5}, "of_the_methods_but_Hartree–Fock": {"spread_in_%_of_r²SCAN's_distance": 3.4, "against_ZBL": "all stop the atoms closer together"}}, {"energy_eV": 3, "distance_Å": {"r²SCAN": 1.295, "LDA": 1.261, "PBE0": 1.292, "ωB97M-V": 1.296, "Hartree–Fock": 1.376, "MP2": 1.281, "CCSD(T)": 1.299, "ZBL": 2.007, "Kr–C": 1.837, "Molière": 1.885}, "formulas'_errors_in_%_of_r²SCAN's_distance": {"ZBL": 54.9, "Kr–C": 41.8, "Molière": 45.5}, "of_the_methods_but_Hartree–Fock": {"spread_in_%_of_r²SCAN's_distance": 3.0, "against_ZBL": "all stop the atoms closer together"}}, {"energy_eV": 10, "distance_Å": {"r²SCAN": 1.195, "LDA": 1.173, "PBE0": 1.194, "ωB97M-V": 1.196, "Hartree–Fock": 1.236, "MP2": 1.187, "CCSD(T)": 1.198, "ZBL": 1.588, "Kr–C": 1.498, "Molière": 1.564}, "formulas'_errors_in_%_of_r²SCAN's_distance": {"ZBL": 32.9, "Kr–C": 25.3, "Molière": 30.8}, "of_the_methods_but_Hartree–Fock": {"spread_in_%_of_r²SCAN's_distance": 2.1, "against_ZBL": "all stop the atoms closer together"}}, {"energy_eV": 30, "distance_Å": {"r²SCAN": 1.043, "LDA": 1.032, "PBE0": 1.043, "ωB97M-V": 1.045, "Hartree–Fock": 1.061, "MP2": 1.04, "CCSD(T)": 1.046, "ZBL": 1.255, "Kr–C": 1.204, "Molière": 1.28}, "formulas'_errors_in_%_of_r²SCAN's_distance": {"ZBL": 20.4, "Kr–C": 15.5, "Molière": 22.7}, "of_the_methods_but_Hartree–Fock": {"spread_in_%_of_r²SCAN's_distance": 1.3, "against_ZBL": "all stop the atoms closer together"}}, {"energy_eV": 100, "distance_Å": {"r²SCAN": 0.833, "LDA": 0.829, "PBE0": 0.834, "ωB97M-V": 0.835, "Hartree–Fock": 0.84, "MP2": 0.832, "CCSD(T)": 0.835, "ZBL": 0.938, "Kr–C": 0.908, "Molière": 0.983}, "formulas'_errors_in_%_of_r²SCAN's_distance": {"ZBL": 12.6, "Kr–C": 8.9, "Molière": 17.9}, "of_the_methods_but_Hartree–Fock": {"spread_in_%_of_r²SCAN's_distance": 0.7, "against_ZBL": "all stop the atoms closer together"}}, {"energy_eV": 300, "distance_Å": {"r²SCAN": 0.636, "LDA": 0.635, "PBE0": 0.637, "ωB97M-V": 0.637, "Hartree–Fock": 0.639, "MP2": 0.636, "CCSD(T)": 0.637, "ZBL": 0.691, "Kr–C": 0.671, "Molière": 0.73}, "formulas'_errors_in_%_of_r²SCAN's_distance": {"ZBL": 8.5, "Kr–C": 5.4, "Molière": 14.7}, "of_the_methods_but_Hartree–Fock": {"spread_in_%_of_r²SCAN's_distance": 0.4, "against_ZBL": "all stop the atoms closer together"}}, {"energy_eV": 1000, "distance_Å": {"r²SCAN": 0.4368, "LDA": 0.4362, "PBE0": 0.4369, "ωB97M-V": 0.4371, "Hartree–Fock": 0.4375, "MP2": 0.4366, "CCSD(T)": 0.4369, "ZBL": 0.4671, "Kr–C": 0.4559, "Molière": 0.4842}, "formulas'_errors_in_%_of_r²SCAN's_distance": {"ZBL": 6.9, "Kr–C": 4.4, "Molière": 10.8}, "of_the_methods_but_Hartree–Fock": {"spread_in_%_of_r²SCAN's_distance": 0.2, "against_ZBL": "all stop the atoms closer together"}}, {"energy_eV": 3000, "distance_Å": {"r²SCAN": 0.2902, "LDA": 0.29, "PBE0": 0.2902, "ωB97M-V": 0.2903, "Hartree–Fock": 0.2902, "MP2": 0.2902, "CCSD(T)": 0.2902, "ZBL": 0.308, "Kr–C": 0.3003, "Molière": 0.3048}, "formulas'_errors_in_%_of_r²SCAN's_distance": {"ZBL": 6.1, "Kr–C": 3.5, "Molière": 5.0}, "of_the_methods_but_Hartree–Fock": {"spread_in_%_of_r²SCAN's_distance": 0.1, "against_ZBL": "all stop the atoms closer together"}}]}, "momentum_transfer_cross_section": {"about": "The classical scattering integral of 1 − cos θ over the impact area, at that energy in the centre-of-mass frame, by our own quadrature. A calculated curve counts only where it's positive, so the pair's attraction is left out. The nuclear stopping is the energy that the moving atom loses to one at rest, integrated over the impact area, and so is that area times half its loss in a head-on collision. It's for the elements' mean masses, and leaves out electronic stopping.", "values": [{"energy_eV": 100, "area_Å²": {"r²SCAN": 2.56, "LDA": 2.53, "PBE0": 2.56, "ωB97M-V": 2.57, "Hartree–Fock": 2.6, "MP2": 2.56, "CCSD(T)": 2.58, "ZBL": 3.32, "Kr–C": 3.1, "Molière": 3.59}, "formulas'_errors_in_%_of_r²SCAN's_area": {"ZBL": 29.7, "Kr–C": 21.1, "Molière": 40.3}, "nuclear_stopping": {"C on Ta": {"energy_in_the_laboratory_eV": 107, "eV_Å²": {"r²SCAN": 31.9, "ZBL": 41.3}}, "Ta on C": {"energy_in_the_laboratory_eV": 1607, "eV_Å²": {"r²SCAN": 480.0, "ZBL": 623.0}}}}, {"energy_eV": 300, "area_Å²": {"r²SCAN": 1.56, "LDA": 1.55, "PBE0": 1.56, "ωB97M-V": 1.57, "Hartree–Fock": 1.57, "MP2": 1.56, "CCSD(T)": 1.56, "ZBL": 1.86, "Kr–C": 1.75, "Molière": 2.08}, "formulas'_errors_in_%_of_r²SCAN's_area": {"ZBL": 19.4, "Kr–C": 12.4, "Molière": 33.3}, "nuclear_stopping": {"C on Ta": {"energy_in_the_laboratory_eV": 320, "eV_Å²": {"r²SCAN": 58.3, "ZBL": 69.6}}, "Ta on C": {"energy_in_the_laboratory_eV": 4820, "eV_Å²": {"r²SCAN": 878.0, "ZBL": 1050.0}}}}, {"energy_eV": 1000, "area_Å²": {"r²SCAN": 0.78, "LDA": 0.778, "PBE0": 0.781, "ωB97M-V": 0.782, "Hartree–Fock": 0.782, "MP2": 0.779, "CCSD(T)": 0.781, "ZBL": 0.895, "Kr–C": 0.85, "Molière": 0.988}, "formulas'_errors_in_%_of_r²SCAN's_area": {"ZBL": 14.7, "Kr–C": 8.9, "Molière": 26.6}, "nuclear_stopping": {"C on Ta": {"energy_in_the_laboratory_eV": 1066, "eV_Å²": {"r²SCAN": 97.1, "ZBL": 111.0}}, "Ta on C": {"energy_in_the_laboratory_eV": 16065, "eV_Å²": {"r²SCAN": 1460.0, "ZBL": 1680.0}}}}, {"energy_eV": 3000, "area_Å²": {"r²SCAN": 0.365, "LDA": 0.365, "PBE0": 0.366, "ωB97M-V": 0.366, "Hartree–Fock": 0.366, "MP2": 0.365, "CCSD(T)": 0.366, "ZBL": 0.412, "Kr–C": 0.392, "Molière": 0.424}, "formulas'_errors_in_%_of_r²SCAN's_area": {"ZBL": 12.6, "Kr–C": 7.4, "Molière": 16.1}, "nuclear_stopping": {"C on Ta": {"energy_in_the_laboratory_eV": 3199, "eV_Å²": {"r²SCAN": 136.0, "ZBL": 154.0}}, "Ta on C": {"energy_in_the_laboratory_eV": 48196, "eV_Å²": {"r²SCAN": 2060.0, "ZBL": 2320.0}}}}]}, "electronic_states": {"about": "In r²SCAN. The screening is the energy as a share of the bare nuclei's repulsion. The spin is the excess of electrons with one spin over those with the other, or 2S. Where S² is well over S(S + 1), the determinant mixes several spin states, and its spin needn't be the true ground state's. Other methods' spins are given where their lowest configuration's differs. A dipole is positive if the second atom's end is. The next configuration's energy is over the lowest's, and is given only where one that was run lies within 1 eV. It has to differ in its numbers of σ, π, δ or φ electrons, or of doubly filled orbitals.", "values": [{"distance_Å": 0.2, "screening": 0.222, "electrons": "27 σ, 32 π, 16 δ, 4 φ", "spin": 1, "S²": 0.75, "highest_filled_level_eV": -4.67, "dipole_D": 0.47, "next_configuration_eV": 0.06, "starts_tried": 9}, {"distance_Å": 0.25, "screening": 0.169, "electrons": "28 σ, 32 π, 15 δ, 4 φ", "spin": 1, "S²": 0.75, "highest_filled_level_eV": -6.11, "dipole_D": 1.14, "next_configuration_eV": 0.68, "starts_tried": 7}, {"distance_Å": 0.3, "screening": 0.132, "electrons": "28 σ, 32 π, 15 δ, 4 φ", "spin": 1, "S²": 0.75, "highest_filled_level_eV": -5.63, "dipole_D": 1.25, "starts_tried": 7}, {"distance_Å": 0.35, "screening": 0.104, "electrons": "28 σ, 32 π, 15 δ, 4 φ", "spin": 1, "S²": 0.75, "highest_filled_level_eV": -4.58, "dipole_D": 1.09, "starts_tried": 10}, {"distance_Å": 0.4, "screening": 0.0819, "electrons": "28 σ, 32 π, 15 δ, 4 φ", "spin": 1, "S²": 0.75, "highest_filled_level_eV": -3.62, "dipole_D": 0.75, "starts_tried": 14}, {"distance_Å": 0.45, "screening": 0.0653, "electrons": "28 σ, 32 π, 15 δ, 4 φ", "spin": 1, "S²": 0.75, "highest_filled_level_eV": -2.97, "dipole_D": 0.58, "spin_in_other_methods": {"Hartree–Fock": 3}, "next_configuration_eV": 0.97, "starts_tried": 14}, {"distance_Å": 0.5, "screening": 0.0527, "electrons": "28 σ, 32 π, 15 δ, 4 φ", "spin": 1, "S²": 0.75, "highest_filled_level_eV": -2.55, "dipole_D": 0.65, "spin_in_other_methods": {"Hartree–Fock": 3}, "next_configuration_eV": 0.29, "starts_tried": 16}, {"distance_Å": 0.6, "screening": 0.0351, "electrons": "29 σ, 32 π, 14 δ, 4 φ", "spin": 3, "S²": 3.76, "highest_filled_level_eV": -3.57, "dipole_D": -0.84, "next_configuration_eV": 0.56, "starts_tried": 16}, {"distance_Å": 0.7, "screening": 0.0233, "electrons": "29 σ, 32 π, 14 δ, 4 φ", "spin": 3, "S²": 3.76, "highest_filled_level_eV": -3.72, "dipole_D": -0.14, "starts_tried": 17}, {"distance_Å": 0.8, "screening": 0.0153, "electrons": "29 σ, 32 π, 14 δ, 4 φ", "spin": 3, "S²": 3.76, "highest_filled_level_eV": -3.91, "dipole_D": 1.03, "starts_tried": 16}, {"distance_Å": 0.9, "screening": 0.00985, "electrons": "29 σ, 32 π, 14 δ, 4 φ", "spin": 3, "S²": 3.75, "highest_filled_level_eV": -3.26, "dipole_D": 3.01, "next_configuration_eV": 0.32, "starts_tried": 21}, {"distance_Å": 1.0, "screening": 0.00616, "electrons": "30 σ, 32 π, 13 δ, 4 φ", "spin": 3, "S²": 3.75, "highest_filled_level_eV": -3.97, "dipole_D": -0.52, "spin_in_other_methods": {"LDA": 1, "ωB97M-V": 1, "MP2": 1, "CCSD(T)": 1}, "next_configuration_eV": 0.06, "starts_tried": 22}, {"distance_Å": 1.1, "screening": 0.00362, "electrons": "31 σ, 32 π, 12 δ, 4 φ", "spin": 1, "S²": 1.22, "highest_filled_level_eV": -3.97, "dipole_D": 0.65, "next_configuration_eV": 0.03, "starts_tried": 18}, {"distance_Å": 1.2, "screening": 0.00183, "electrons": "31 σ, 32 π, 12 δ, 4 φ", "spin": 1, "S²": 1.03, "highest_filled_level_eV": -4.2, "dipole_D": 1.27, "next_configuration_eV": 0.22, "starts_tried": 38}, {"distance_Å": 1.3, "screening": 0.000569, "electrons": "31 σ, 32 π, 12 δ, 4 φ", "spin": 1, "S²": 0.97, "highest_filled_level_eV": -4.52, "dipole_D": 2.02, "next_configuration_eV": 0.37, "starts_tried": 35}, {"distance_Å": 1.4, "screening": -0.0003, "electrons": "31 σ, 32 π, 12 δ, 4 φ", "spin": 1, "S²": 1.04, "highest_filled_level_eV": -4.85, "dipole_D": 2.75, "next_configuration_eV": 0.41, "starts_tried": 33}, {"distance_Å": 1.5, "screening": -0.00088, "electrons": "31 σ, 32 π, 12 δ, 4 φ", "spin": 1, "S²": 1.22, "highest_filled_level_eV": -5.1, "dipole_D": 3.19, "next_configuration_eV": 0.37, "starts_tried": 37}]}, "convergence_with_the_basis": [{"distance_Å": 0.3, "r²SCAN_eV": {"double_zeta": 2786.2, "triple_zeta": 2767.6, "quadruple_zeta": 2765.6}, "triple_over_quadruple_in_%": 0.1}, {"distance_Å": 0.6, "r²SCAN_eV": {"double_zeta": 375.0, "triple_zeta": 369.1, "quadruple_zeta": 368.4}, "triple_over_quadruple_in_%": 0.2}, {"distance_Å": 1.0, "r²SCAN_eV": {"double_zeta": 40.1, "triple_zeta": 38.88, "quadruple_zeta": 38.6}, "triple_over_quadruple_in_%": 0.7}, {"distance_Å": 1.3, "r²SCAN_eV": {"double_zeta": 3.111, "triple_zeta": 2.761, "quadruple_zeta": 2.694}, "triple_over_quadruple_in_%": 2.5}], "against_VASP": {"about": "How close VASP's PAW files can come. These are other runs than those above: r²SCAN without spin and with Fermi smearing of 0.3 eV, for the pair and its atoms, so that both codes treat spin and occupations alike. The values are free energies. VASP had its PBE-made files, a cubic box of 11 Å and the stated cutoff. Its error is against PySCF with all electrons, and includes those of its frozen cores, its overlapping spheres, its cutoff and its box, and that of PySCF's basis. The box's reached 3.5% in tests with Cs, at 3 eV. VASP's error is given as a percentage only where the all-electron repulsion is over 3 eV. A null is a run that didn't converge or finish, as VASP's may not where its spheres overlap far.", "values": [{"distance_Å": 0.8, "all_electrons_eV": 119.1, "VASP_eV": {"C and Ta at 400 eV": 67.6, "C and Ta_pv at 400 eV": 114.8, "C_h_GW and Ta_sv_GW at 900 eV": 113.6}, "error_in_%": {"C and Ta at 400 eV": -43.2, "C and Ta_pv at 400 eV": -3.6, "C_h_GW and Ta_sv_GW at 900 eV": -4.6}}, {"distance_Å": 0.9, "all_electrons_eV": 67.73, "VASP_eV": {"C and Ta at 400 eV": 43.38, "C and Ta_pv at 400 eV": 70.1, "C_h_GW and Ta_sv_GW at 900 eV": 66.26}, "error_in_%": {"C and Ta at 400 eV": -35.9, "C and Ta_pv at 400 eV": 3.5, "C_h_GW and Ta_sv_GW at 900 eV": -2.2}}, {"distance_Å": 1.0, "all_electrons_eV": 37.1, "VASP_eV": {"C and Ta at 400 eV": 26.12, "C and Ta_pv at 400 eV": 40.78, "C_h_GW and Ta_sv_GW at 900 eV": 37.03}, "error_in_%": {"C and Ta at 400 eV": -29.6, "C and Ta_pv at 400 eV": 9.9, "C_h_GW and Ta_sv_GW at 900 eV": -0.2}}, {"distance_Å": 1.1, "all_electrons_eV": 18.68, "VASP_eV": {"C and Ta at 400 eV": 14.21, "C and Ta_pv at 400 eV": 21.83, "C_h_GW and Ta_sv_GW at 900 eV": 18.97}, "error_in_%": {"C and Ta at 400 eV": -23.9, "C and Ta_pv at 400 eV": 16.9, "C_h_GW and Ta_sv_GW at 900 eV": 1.6}}, {"distance_Å": 1.2, "all_electrons_eV": 7.52, "VASP_eV": {"C and Ta at 400 eV": 6.002, "C and Ta_pv at 400 eV": 9.698, "C_h_GW and Ta_sv_GW at 900 eV": 7.785}, "error_in_%": {"C and Ta at 400 eV": -20.2, "C and Ta_pv at 400 eV": 29.0, "C_h_GW and Ta_sv_GW at 900 eV": 3.5}}, {"distance_Å": 1.3, "all_electrons_eV": 0.712, "VASP_eV": {"C and Ta at 400 eV": 0.359, "C and Ta_pv at 400 eV": 1.998, "C_h_GW and Ta_sv_GW at 900 eV": 0.884}}, {"distance_Å": 1.4, "all_electrons_eV": -3.366, "VASP_eV": {"C and Ta at 400 eV": -3.361, "C and Ta_pv at 400 eV": -2.707, "C_h_GW and Ta_sv_GW at 900 eV": -3.259}}, {"distance_Å": 1.5, "all_electrons_eV": -5.67, "VASP_eV": {"C and Ta at 400 eV": -5.586, "C and Ta_pv at 400 eV": -5.356, "C_h_GW and Ta_sv_GW at 900 eV": -5.596}}, {"distance_Å": 1.6, "all_electrons_eV": -6.823, "VASP_eV": {"C and Ta at 400 eV": -6.726, "C and Ta_pv at 400 eV": -6.66, "C_h_GW and Ta_sv_GW at 900 eV": -6.764}}, {"distance_Å": 1.8, "all_electrons_eV": -7.232, "VASP_eV": {"C and Ta at 400 eV": -7.142, "C and Ta_pv at 400 eV": -7.153, "C_h_GW and Ta_sv_GW at 900 eV": -7.188}}, {"distance_Å": 2.0, "all_electrons_eV": -6.516, "VASP_eV": {"C and Ta at 400 eV": -6.438, "C and Ta_pv at 400 eV": -6.465, "C_h_GW and Ta_sv_GW at 900 eV": -6.483}}]}, "run_times": ["a free atom's levels in PySCF, in r²SCAN and then Hartree–Fock, to choose its frozen core, 2 runs (1 atoms): 2 to 37 s each on 16 vCPUs (AMD EPYC).", "all-electron runs of a free atom in PySCF: a search of its configurations in r²SCAN, and then LDA, PBE0, ωB97M-V, Hartree–Fock, MP2 and CCSD(T), 2 runs (1 atoms): 6 to 904 s each on 16 vCPUs (AMD EPYC).", "all-electron runs of the pair at each distance in PySCF: a search of its configurations in r²SCAN, and then LDA, PBE0, ωB97M-V, Hartree–Fock, MP2 and CCSD(T) (2 atoms): 3,453 s on 32 vCPUs (AMD EPYC).", "a search of the pair's configurations, in all-electron Hartree–Fock in PySCF (2 atoms): 1,214 s on 16 vCPUs (AMD EPYC).", "all-electron runs of a free atom in PySCF, from each high-spin filling of its s and d orbitals: r²SCAN, LDA, PBE0, ωB97M-V, Hartree–Fock, MP2 and CCSD(T) (1 atoms): 294 s on 16 vCPUs (AMD EPYC).", "all-electron r²SCAN single points without spin in PySCF, of the pair and its atoms (2 atoms): 137 s on 16 vCPUs (AMD EPYC)."]}